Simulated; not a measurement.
{"formula": "Ca4Zn3Al", "space_group": "R-3m", "property": "Bader charges", "method": {"name": "r²SCAN, with Bader's analysis of the density", "program": "our DFT code", "known_error": "In our tests on over 100 crystals, our DFT code's and VASP's mean charges of an element differed by 0.01 e in the median, and by about 0.3 e at most, in perchlorates, where our DFT code's match a calculation with all the electrons."}, "notes": ["Sites are numbered by element in the order of the structure's list, and are given only where an element's atoms differ by 0.05 e or more.", "A Bader charge is not an oxidation state: in a salt it's usually smaller, and in an alloy it also counts how the atoms share the space.", "Our own script averages the atoms' charges, and gives any maximum of the density on a bond between two like atoms of a non-metal or metalloid to those atoms.", "Electrons between the atoms, as in an electride, count as an atom's unless the density has a maximum there."], "structure": {"cell": {"a": 5.191, "c": 25.505}, "sites": [["Ca", "6c", 0, 0, 0.1234], ["Ca", "6c", 0, 0, 0.3737], ["Zn", "3a", 0, 0, 0], ["Zn", "6c", 0, 0, 0.2478], ["Al", "3b", 0, 0, 0.5]], "relaxed_in": "r²SCAN", "starting_structure": "a calculated one from the Alexandria database"}, "values": {"mean_charges_e": {"Ca": 1.29, "Zn": -1.24, "Al": -1.44}, "charges_of_unlike_sites_e": {"Zn1": -1.34, "Zn2": -1.19}, "mean_basin_volumes_Å3": {"Ca": 15.4, "Zn": 33.1, "Al": 37.5}}, "ground_state": {"method": "r²SCAN", "program": "our DFT code", "energy_above_hull_meV_per_atom": 44, "magnetic_order": "none"}, "run_times": {"this_property": ["Our DFT code, r²SCAN single point with Bader charges (8 atoms, 500 k-points): 24 s on 4 vCPUs (Intel Xeon)."]}}